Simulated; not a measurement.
{"formula": "Sr2ZnBiN", "space_group": "P4/mmm", "property": "optical response and colour of a metal", "method": {"name": "r²SCAN", "program": "dft", "known_error": "In our tests on 21 metals, its reflectance near 633 nm missed the measured one by 4 percentage points in the median, but by 19 to 28 in copper, TiN and AuAl₂, and in an earlier test by 38 in VN."}, "notes": ["The spectrum is that of independent particles, without local fields or spin–orbit coupling. The free electrons' damping isn't calculated, but taken as 0.1 eV. The transitions between bands are smeared by 0.1 eV, and their lifetimes, which would smooth peaks and dips, are left out.", "A reflectance is a flat surface's at normal incidence, and the colour is that of its mirror reflection in daylight. They and ε are means over polarisations. The film is free-standing and has that mean ε, and the sunlight is AM1.5G. The sphere is far smaller than the wavelength, and a value for a range is a mean over photon energy. The dip is the lowest clear local minimum from 390 to 750 nm, and its place is only rough.", "The lowest plasmon is taken as the first energy at which ε₁ rises through zero with an ε₂ under 2, or under 5 if that zero is sharp. The strongest peak of energy loss can lie far higher. Over 8 eV ε₁ often grazes zero, so the plasmon can be many eV wide, and another zero could have counted. Its energy hasn't been tested against measurement."], "values": {"unscreened_plasma_energy_of_free_electrons_eV": 2.36, "least_unscreened_plasma_energy_over_polarisations_eV": 1.53, "polarisation_of_plasmon_and_onset": "along c", "lowest_plasmon_eV": 10.08, "interband_onset_eV": null, "reflectance_percent": {"450 nm": 40, "550 nm": 34, "633 nm": 35, "650 nm": 36}, "permittivity_at_633_nm": {"ε1": 8.8, "ε2": 7.7}, "dip_in_reflectance": {"wavelength_nm": 570, "reflectance_percent": 33}, "interband_ε2": {"0.5 eV": 35, "0.75 eV": 19, "1 eV": 5.0, "1.25 eV": 3.7, "1.5 eV": 4.7, "2 eV": 8.2, "3 eV": 11, "5 eV": 7.3}, "colour_CIELAB": {"L*": 65, "a*": 2, "b*": -5, "C*": 6}, "sunlight_absorbed_by_an_opaque_piece_percent": 58, "daylight_through_a_10_nm_film_percent": 41, "width_of_hyperbolic_range_eV": 1.03, "absorption_of_a_small_sphere_in_water_um2_per_um3": {"400 to 700 nm": 17, "700 to 1350 nm": 6.7}, "mean_interband_ε2_from_800_to_2500_nm": 13}, "structure": {"cell": {"a": 5.501, "c": 3.998}, "sites": [["Sr", "2e", 0, 0.5, 0.5], ["Zn", "1a", 0, 0, 0], ["Bi", "1c", 0.5, 0.5, 0], ["N", "1b", 0, 0, 0.5]], "relaxed_in": "r²SCAN", "starting_structure": "a calculated one from the Alexandria database"}, "ground_state": {"method": "r²SCAN", "program": "dft", "energy_above_hull_meV_per_atom": 120, "magnetic_order": "none"}, "notes_on_the_results": {"notes": ["The free electrons' plasma energy is 2.36 eV (1.5 across c and 3.5 along c). The plasmon is given for light polarised along c, where the crystal conducts best. That polarisation's ε₁ first rises through zero at 2.00 eV, but with an ε₂ of 3.6 that is too damped to count as a plasmon. With such a loss a zero counts only if its width is under a fifth of its energy, and this one's width is 0.79 eV. The lowest zero that is sharp, or has little loss, is the plasmon at 10.08 eV.", "Up to 8 eV, the mean ε₂ of the transitions between bands has local peaks of 40 at 0.6 eV, 12 at 2.8 eV, 8.2 at 4.2 eV and 8.3 at 4.9 eV. For light polarised along c, the ε₂ of the transitions between bands is already over 1 at 0.3 eV, the lowest energy that is looked at, so no onset is given. A clear window, in which it stays under 1 just above the plasmon, is looked for only where the plasmon lies under 5 eV.", "At 633 nm, by axis, ε is 13 + 9.9i across c and −0.34 + 3.5i along c. Depending on the polarisation, it reflects 39% across c and 28% along c, a contrast of 11 points.", "Between 0.5 and 5 eV, a small sphere of it in water absorbs with its most prominent peak at 1.75 eV, where its cross-section for each volume is 22 μm² per μm³ and ε is −3.2 + 3.2i for the polarisation that absorbs most. By 5 eV that cross-section has risen further, to 61. The sphere's plasmon needs ε₁ near −3.5 and a small ε₂.", "From 0.72 eV to 1.75 eV the crystal is hyperbolic: ε₁ is negative for one polarisation and positive for another, and in both larger in size than ε₂. The loss matters least at 1.24 eV, where ε is 13 + 2.8i across c and −18 + 6.5i along c. Its lower end is set by the negative ε₁, and just beyond it ε is −66 + 71i along c. Its upper end is set by the negative ε₁, and just beyond it ε is −3.1 + 3.2i along c.", "The remaining notes are on the crystal's structure and ground state.", "The crystal lies 120 meV per atom above another structure of this formula, one built by analogy with a form of Sr₂ZnAsN, in space group P2_1/m.", "Spin–orbit coupling takes the ground state's density of states at the Fermi level from 0.16 to 0.11 per eV per atom."]}, "run_times": {"this_property": ["r²SCAN single point with independent-particle optics (5 atoms, 504 k-points, 252-point k-mesh for the optics, 72 bands, k·p interpolation between the k-points): 40 s on 4 vCPUs (Intel Xeon)."]}}